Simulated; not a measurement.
{"formula": "YAgOSe", "space_group": "P4/nmm", "property": "infrared spectrum", "method": {"name": "r²SCAN, from the harmonic vibrations at Γ and the Born charges", "program": "dft", "known_error": "In our tests of r²SCAN on 200 measured infrared and Raman lines of 41 crystals, half of the frequencies were within 1.6% and nine in ten within 7%, soft ones worst, but no intensity was compared with a measurement."}, "notes": ["By symmetry, the optical modes are 2A1g + 2B1g + 4Eg, seen in Raman spectra alone; and 3A2u + 3Eu, seen in infrared spectra alone.", "Only a few kinds of bond are examined in naming a mode's motion, so it may also stretch others.", "The lines are at their harmonic, transverse frequencies. Stability away from Γ wasn't calculated. Intensities are areas, averaged over directions and for a mole of the formula as it's written. A relative one has the largest as 100, and is null where symmetry forbids the line. Brackets give the direction of the field that is absorbed. Only the main shares of the kinetic energy are given.", "The remaining notes are on the crystal's structure and ground state.", "r²SCAN puts Cu's and Ag's filled d levels too high, so such a compound's gap is typically 0.6 to 1.1 eV too narrow, and can close."], "values": {"infrared_active_lines": 6, "strongest_line_cm-1": 356, "its_intensity_km_per_mol": 1439, "total_intensity_km_per_mol": 2723, "highest_polar_longitudinal_frequency_cm-1": 562, "lines": [{"frequency_cm-1": 31, "symmetry": "Eu (⊥ c)", "relative_intensity": 0, "raman_active": false, "kinetic_energy": "Ag 61%, Y 27%"}, {"frequency_cm-1": 52, "symmetry": "B1g", "relative_intensity": null, "raman_active": true, "kinetic_energy": "Ag 100%"}, {"frequency_cm-1": 75, "symmetry": "Eu (⊥ c)", "relative_intensity": 19, "raman_active": false, "kinetic_energy": "Se 65%, Y 30%"}, {"frequency_cm-1": 92, "symmetry": "Eg", "relative_intensity": null, "raman_active": true, "kinetic_energy": "Se 94%"}, {"frequency_cm-1": 101, "symmetry": "A2u (∥ c)", "relative_intensity": 0, "raman_active": false, "kinetic_energy": "Y 53%, Ag 37%"}, {"frequency_cm-1": 150, "symmetry": "Eg", "relative_intensity": null, "raman_active": true, "kinetic_energy": "Ag 91%"}, {"frequency_cm-1": 156, "symmetry": "A2u (∥ c)", "relative_intensity": 11, "raman_active": false, "kinetic_energy": "Se 68%, Ag 26%"}, {"frequency_cm-1": 157, "symmetry": "Eg", "relative_intensity": null, "raman_active": true, "kinetic_energy": "Y 96%"}, {"frequency_cm-1": 169, "symmetry": "A1g", "relative_intensity": null, "raman_active": true, "kinetic_energy": "Se 96%"}, {"frequency_cm-1": 233, "symmetry": "A1g", "relative_intensity": null, "raman_active": true, "kinetic_energy": "Y 96%"}, {"frequency_cm-1": 352, "symmetry": "B1g", "relative_intensity": null, "raman_active": true, "kinetic_energy": "O 100%", "motion": "stretches Y–O"}, {"frequency_cm-1": 356, "symmetry": "Eu (⊥ c)", "relative_intensity": 100, "raman_active": false, "kinetic_energy": "O 87%", "motion": "stretches Y–O"}, {"frequency_cm-1": 471, "symmetry": "A2u (∥ c)", "relative_intensity": 58, "raman_active": false, "kinetic_energy": "O 88%", "motion": "stretches Y–O"}, {"frequency_cm-1": 504, "symmetry": "Eg", "relative_intensity": null, "raman_active": true, "kinetic_energy": "O 99%", "motion": "stretches Y–O"}]}, "structure": {"origin_choice": 2, "cell": {"a": 3.94, "c": 9.43}, "sites": [["Ag", "2a", 0.75, 0.25, 0], ["Y", "2c", 0.25, 0.25, 0.3845], ["O", "2b", 0.75, 0.25, 0.5], ["Se", "2c", 0.25, 0.25, 0.7909]], "relaxed_in": "r²SCAN", "starting_structure": "a calculated one from the Open Quantum Materials Database"}, "ground_state": {"method": "r²SCAN", "program": "dft", "energy_above_hull_meV_per_atom": 25, "magnetic_order": "none"}, "notes_on_the_results": {"notes": ["The Born charges, as means over directions and each element's atoms, are 1.06 for Ag, 4.46 for Y, −3.16 for O and −2.36 for Se."]}, "run_times": {"this_property": ["r²SCAN DFPT Γ-point phonons, permittivity and Born charges with their ground state (8 atoms, 100 k-points, further k-points of its own for the field's response): 69 s on 16 vCPUs (Intel Xeon).", "r²SCAN DFPT Γ-point phonons with their ground state (8 atoms, 384 k-points): 76 s on 16 vCPUs (Intel Xeon).", "Together these used 39 vCPU-minutes."]}}